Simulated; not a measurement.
{"formula": "Y3SbP2", "space_group": "P-3m1", "property": "electric field gradients and quadrupole couplings", "method": {"name": "r²SCAN", "program": "dft", "known_error": "In our tests on 74 crystals, 83 quadrupole couplings of various elements lay typically 10% from the measured ones, and within 25% four times in five, though small ones can be far off."}, "notes": ["The gradients are for atoms at rest. Vzz is the tensor's principal value of largest size. A coupling is the size of eQVzz/h, for the isotope's tabulated quadrupole moment Q (Stone, IAEA, INDC(NDS)-0833, 2021). A site's number counts its element's sites in the structure's order.", "Spin–orbit coupling is left out, which can move the gradients at and beside Sb. In our tests it moved some heavy elements' by next to nothing, and Bi's in Bi₂Se₃ by over half."], "caution": "Some of these results are doubtful; see the notes after them.", "structure": {"cell": {"a": 4.107, "c": 10.28}, "sites": [["Y", "1a", 0, 0, 0], ["Y", "2d", "1/3", "2/3", 0.3109], ["Sb", "1b", 0, 0, 0.5], ["P", "2d", "1/3", "2/3", 0.8421]], "relaxed_in": "r²SCAN", "starting_structure": "a calculated one from the Open Quantum Materials Database"}, "values": {"sites": {"Y1": {"Vzz_1e21_V_per_m2": 0.16, "asymmetry": 0.0}, "Y2": {"Vzz_1e21_V_per_m2": 0.05, "asymmetry": 0.0}, "Sb": {"Vzz_1e21_V_per_m2": -1.96, "asymmetry": 0.0, "Vzz_axis": "along c", "isotope": "121Sb", "quadrupole_coupling_size_MHz": 25.8, "highest_NQR_line_MHz": 7.74}, "P": {"Vzz_1e21_V_per_m2": -0.41, "asymmetry": 0.0}}}, "ground_state": {"method": "r²SCAN", "program": "dft", "energy_above_hull_meV_per_atom": 33, "magnetic_order": "none"}, "notes_on_the_results": {"notes": ["By Löwdin's projections, Sb's p orbital along the axis of Vzz holds 1.34 electrons, and the two across it 1.30 each on average. These counts move charge from anions to cations, so they compare only between sites with like neighbours, and to about 0.03 electron. In our tests an imbalance of under 0.2 electron followed the gradient poorly.", "At Y1, Y2 and P, a coarser mesh of k-points may change the gradient by up to a quarter, or by 0.04 × 10²¹ V/m² where it is small."]}, "run_times": {"this_property": ["r²SCAN single point with electric field gradients (6 atoms, 3,087 k-points): 8 s on 16 vCPUs (AMD EPYC).", "r²SCAN single point with electric field gradients (6 atoms, 1,701 k-points): 19 s on 4 vCPUs (AMD EPYC).", "r²SCAN single point (6 atoms, 576 k-points): 9 s on 4 vCPUs (AMD EPYC).", "Together these used 4.0 vCPU-minutes."]}}